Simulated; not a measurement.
{"formula": "ZnS", "space_group": "F-43m", "property": "a dopant's or impurity's charge states, levels and formation energy", "of": {"defect": "Re on Zn's site"}, "series": ["Guests on Zn's site in ZnS (F-43m)", "Re on Zn's site in different crystals"], "results": {"r²SCAN": {"method": {"name": "r²SCAN supercell at one k-point, searched from several starting structures in PBEsol, corrected for its size, and set against HSE06's band edges, with the energies of the states that are stable or nearly so from a larger supercell of 128 atoms", "program": "VASP 6.6.1 for the supercells and the alignment of the band edges, and our DFT code for the host's permittivities, gap in HSE06 and competing phases, with our own scripts for the search, the relaxations and the size correction", "known_error": "As it's run here, against 33 measured levels of 4d and 5d metals on a site (21 in Si or Ge), this method was 0.18 eV off on average, or 14% of the gap (35% at worst), and mostly too high, where guessing mid-gap is 26% off. Any that it didn't find in the gap (5) count as at its edge. That passed our mark. The tests of the method as it's run here weren't blind: the calculation, and our rules for which values count, were refined after results on those cases had been seen, though nothing was fitted to them. Formation energies were checked only for 8 interstitial 3d metals in Si, and were 0.43 eV (16%) from measured ones on average, and mostly too low.", "formation_energies": "They are VASP's, all lowered by 0.03 eV, which is our DFT code's difference from it on single points at a charge of +1, each with its own elements. That is because VASP's PAW files here are lighter."}, "values": {"host_band_gap_in_HSE06_eV": 3.38, "stable_charges": [3, 2, 1, 0, -1], "transition_levels": [{"charges": "+3/+2", "above_valence_band_eV": 0.26, "below_conduction_band_eV": 3.11}, {"charges": "+2/+1", "above_valence_band_eV": 0.79, "below_conduction_band_eV": 2.59}, {"charges": "+1/0", "above_valence_band_eV": 2.32, "below_conduction_band_eV": 1.05}, {"charges": "0/-1", "above_valence_band_eV": 3.24, "below_conduction_band_eV": 0.14}], "formation_energy_with_fermi_level_at_valence_band_top_eV": {"+4": 2.28, "+3": 1.43, "+2": 1.69, "+1": 2.48, "0": 4.8, "-1": 8.04, "-2": 11.6}, "formation_energy_with_fermi_level_in_mid_gap_eV": 4.17, "growth_for_these_energies": {"chemical_potentials_from_elements_at_0_K_eV": {"Re": 0.0, "Zn": 0.0}}, "unpaired_electrons": {"+3": 2, "+2": 1, "+1": 0, "0": 1, "-1": null}, "capture_of_a_carrier": {"charge_before": 0, "captures": "hole", "zero_phonon_line_eV": 2.32, "relaxation_energy_eV": 0.36, "mean_phonon_energy_meV": 31, "huang_rhys_factor": 11.8, "classical_barrier_to_nonradiative_capture_eV": 2.65, "emission_peak_if_radiative_eV": 1.96, "emission_width_at_300_K_eV": 0.34}}, "bader_charges": {"method": "Bader's partition of r²SCAN's density in our DFT code, on VASP's structures and spins, in units of e. They are usually much smaller than formal charges.", "by_the_cell's_charge": {"+3": {"guest": 1.4, "atom_that_it_replaces": 0.97, "nearest_neighbours": [{"element": "S", "count": 4, "mean_charge": -0.73, "in_the_perfect_crystal": -0.97}]}, "+2": {"guest": 1.26, "atom_that_it_replaces": 0.97, "nearest_neighbours": [{"element": "S", "count": 4, "mean_charge": -0.8, "in_the_perfect_crystal": -0.97}]}, "+1": {"guest": 1.09, "atom_that_it_replaces": 0.97, "nearest_neighbours": [{"element": "S", "count": 4, "mean_charge": -0.86, "in_the_perfect_crystal": -0.97}]}, "0": {"guest": 0.89, "atom_that_it_replaces": 0.97, "nearest_neighbours": [{"element": "S", "count": 4, "mean_charge": -0.91, "in_the_perfect_crystal": -0.97}]}, "−1": {"guest": 0.66, "atom_that_it_replaces": 0.97, "nearest_neighbours": [{"element": "S", "count": 4, "mean_charge": -0.96, "in_the_perfect_crystal": -0.97}]}}}, "second_code": {"method": "Our DFT code repeated the stable states in r²SCAN as single points on VASP's structures and spins, with its own PAW files and its own energies of the elements. It then searched each for a lower electronic state, with the spin free and the atoms held. The structures, the band edges, any change in a larger supercell and any hydrogen-like estimate are taken from the first calculation, so those aren't checked.", "levels_above_valence_band": {"(+3/+2)": {"VASP_eV": 0.26, "dft_eV": 0.3, "difference_as_percent_of_the_gap": 1.1}, "(+2/+1)": {"VASP_eV": 0.79, "dft_eV": 0.82, "difference_as_percent_of_the_gap": 1.0}, "(+1/0)": {"VASP_eV": 2.32, "dft_eV": 2.34, "difference_as_percent_of_the_gap": 0.5}, "(0/−1)": {"VASP_eV": 3.24, "dft_eV": 3.25, "difference_as_percent_of_the_gap": 0.3}}, "formation_energy_from_the_elements_in_mid_gap": {"VASP_eV": 4.2, "dft_eV": 4.17, "difference_as_percent": -0.7}, "search_by_charge": {"+3": "It found no state more than 0.05 eV lower.", "+2": "It found no state more than 0.05 eV lower.", "+1": "It found no state more than 0.05 eV lower.", "0": "It found no state more than 0.05 eV lower.", "−1": "It found no state more than 0.05 eV lower."}}, "g0w0": {"method": "Our DFT code ran G₀W₀ from r²SCAN, without spin–orbit coupling, on the host's own cell, with a k-mesh of 4×4×4, and on the defect's closed shells, with the supercell's 54 sites and one k-point. A closed shell's quasiparticle gives the level with the atoms held, and our own code corrects that for the cell's size, taking its charge as a point. VASP's energy of the relaxation that follows is added where an electron leaves, and subtracted where one arrives. A level that takes several electrons at once is the mean of its steps. These levels weren't converged in the cell's size or checked against measurements, and a d or f level can depend strongly on the functional from which G₀W₀ starts.", "host's_gap_eV": 3.76, "levels": {"(+2/+1)": {"r²SCAN's_level_as_percent_of_HSE06's_gap": 23, "G₀W₀'s_level_above_its_valence_band_eV": 1.12, "as_percent_of_its_gap": 30, "steps": [{"from_charge": 1, "to_charge": 2, "G₀W₀'s_level_with_the_atoms_held_eV": 0.82, "r²SCAN's_relaxation_energy_eV": 0.33, "change_in_a_larger_supercell_eV": -0.02}]}, "(+1/0)": {"r²SCAN's_level_as_percent_of_HSE06's_gap": 69, "G₀W₀'s_level_above_its_valence_band_eV": 2.61, "as_percent_of_its_gap": 69, "steps": [{"from_charge": 1, "to_charge": 0, "G₀W₀'s_level_with_the_atoms_held_eV": 2.88, "r²SCAN's_relaxation_energy_eV": 0.34, "change_in_a_larger_supercell_eV": 0.08}]}}}}, "HSE06": {"method": {"name": "HSE06 supercell at one k-point, with the atoms relaxed from where r²SCAN left them after a search in PBEsol, and also from where the other hybrid did, and corrected for its size, with r²SCAN's changes of energy in a larger supercell of 128 atoms", "program": "Our DFT code, after the semilocal runs in VASP 6.6.1, with our own scripts for the search, the relaxations and the size correction", "known_error": "As it's run here, against 33 measured levels of 4d and 5d metals on a site (21 in Si or Ge), this method was 0.12 eV off on average, or 10% of the gap (32% at worst), and mostly too high, where guessing mid-gap is 26% off. Any that it didn't find in the gap (6) count as at its edge. That passed our mark. The tests of the method as it's run here weren't blind: the calculation, and our rules for which values count, were refined after results on those cases had been seen, though nothing was fitted to them."}, "values": {"host_band_gap_eV": 3.38, "stable_charges": [3, 2, 1, 0, -1], "transition_levels": [{"charges": "+3/+2", "above_valence_band_eV": 0.14, "below_conduction_band_eV": 3.23}, {"charges": "+2/+1", "above_valence_band_eV": 0.7, "below_conduction_band_eV": 2.68}, {"charges": "+1/0", "above_valence_band_eV": 2.24, "below_conduction_band_eV": 1.13}, {"charges": "0/-1", "above_valence_band_eV": 3.32, "below_conduction_band_eV": 0.06}], "capture_of_a_carrier": {"charge_before": 2, "captures": "electron", "zero_phonon_line_eV": 2.68, "relaxation_energy_eV": 0.3, "mean_phonon_energy_meV": 32, "huang_rhys_factor": 9.3, "classical_barrier_to_nonradiative_capture_eV": 4.79, "emission_peak_if_radiative_eV": 2.38, "emission_width_at_300_K_eV": 0.31}}}, "DD-RSH-CAM": {"method": {"name": "DD-RSH-CAM supercell at one k-point, with the atoms relaxed from where r²SCAN left them after a search in PBEsol, and also from where the other hybrid did, and corrected for its size, with r²SCAN's changes of energy in a larger supercell of 128 atoms", "program": "Our DFT code, after the semilocal runs in VASP 6.6.1, with our own scripts for the search, the relaxations and the size correction", "known_error": "As it's run here, against 31 measured levels of 4d and 5d metals on a site (21 in Si or Ge), this method was 0.17 eV off on average, or 13% of the gap (32% at worst), and mostly too high, where guessing mid-gap is 25% off. Any that it didn't find in the gap (6) count as at its edge. That passed our mark. It gave no value for 2 more. The tests of the method as it's run here weren't blind: the calculation, and our rules for which values count, were refined after results on those cases had been seen, though nothing was fitted to them."}, "values": {"host_band_gap_eV": 4.09, "stable_charges": [3, 2, 1, 0, -1], "transition_levels": [{"charges": "+3/+2", "above_valence_band_eV": 0.46, "below_conduction_band_eV": 3.63}, {"charges": "+2/+1", "above_valence_band_eV": 1.04, "below_conduction_band_eV": 3.05}, {"charges": "+1/0", "above_valence_band_eV": 2.35, "below_conduction_band_eV": 1.74}, {"charges": "0/-1", "above_valence_band_eV": 3.96, "below_conduction_band_eV": 0.14}], "capture_of_a_carrier": {"charge_before": 2, "captures": "electron", "zero_phonon_line_eV": 3.05, "relaxation_energy_eV": 0.31, "mean_phonon_energy_meV": 34, "huang_rhys_factor": 9.3, "classical_barrier_to_nonradiative_capture_eV": 6.03, "emission_peak_if_radiative_eV": 2.74, "emission_width_at_300_K_eV": 0.32}}}}, "agreement": "The functionals r²SCAN, HSE06 and DD-RSH-CAM agree that this defect can turn positive (a donor level) or negative (an acceptor level), and that it is stable at a charge of +3, +2, +1, 0 and −1. A level counts here however deep it is, and needn't dope the crystal. Of the levels that can be compared, (+1/0) differs most: r²SCAN, HSE06 and DD-RSH-CAM put it 69%, 66% and 57% of the way up their gaps, and differ by 12% of the gap. These results aren't independent: the hybrids start from r²SCAN's structures and spins, or from each other's, and try no other charge, and r²SCAN takes HSE06's band edges. At a charge of 0 their spins differ, with a net moment of 1 μB in r²SCAN, 5 μB in HSE06 and 5 μB in DD-RSH-CAM. At a charge of −1 their spins differ, with a net moment of 2 μB in r²SCAN, 4 μB in HSE06 and 4 μB in DD-RSH-CAM.", "formation_energy_from_the_elements_in_mid_gap": {"about": "The guest comes from its element at 0 K, and any atom that it replaces returns to its own, so no compound limits their chemical potentials. The Fermi level is in the middle of HSE06's gap, and each method has its own lowest charge there. The elements have r²SCAN's structures and magnetic orders in each method, but for weak moments and moves worth under 0.05 eV, and any change that r²SCAN found in a larger supercell is added in each. Unless it's noted otherwise, the r²SCAN and rev-vdW-DF2 values are VASP's, shifted by our DFT code's difference from it on single points in r²SCAN. The HSE06 value comes from the same code and supercells as its levels, with no dispersion forces. The rev-vdW-DF2 value comes from single points in VASP on r²SCAN's structures and spins, at each charge within 0.5 eV of the lowest in r²SCAN. HSE06's and rev-vdW-DF2's formation energies haven't been checked against measurements. HSE06's value rests on elemental Re, and a hybrid is poorly suited to a metal with partly filled d bands.", "r²SCAN": {"program": "VASP, shifted towards our DFT code", "charge": 1, "energy_eV": 4.17}, "HSE06": {"program": "our DFT code", "charge": 1, "energy_eV": 4.13, "by_charge_with_fermi_level_at_valence_band_top_eV": {"+3": 1.6, "+2": 1.74, "+1": 2.44, "0": 4.68, "−1": 8.0}}, "rev-vdW-DF2": {"program": "VASP, shifted towards our DFT code", "charge": 1, "energy_eV": 4.23}, "agreement": {"on_the_sign": "they agree", "spread_eV": 0.1, "spread_as_percent_of_the_mean_size": 2}}, "explaining_quantities": {"about": "These are for the first supercell, and the charges that came out stable, except those whose energy is only an estimate. Each functional relaxes from the last one's structure, and stops once it's predicted to gain under 8 meV more (16 in r²SCAN, after its first step), so distances may be a few hundredths of an Å off its own minimum, or still the last one's. One k-point can split bonds that should be equal, by as much as 6% for a soft centre in a narrow gap, and so a splitting of that size doesn't show a real distortion. A guest's move off its site may be false too. Orbitals are Kohn–Sham ones at the supercell's one k-point, which misses the band edges, and count from that functional's own valence-band top with no correction for the cell's charge, so they aren't transition levels. The nearest atoms needn't all be bonded.", "host_band_edges_on_r²SCAN's_structure_with_the_mean_potentials_aligned": {"r²SCAN": {"valence_band_top_eV": 0.0, "conduction_band_bottom_eV": 2.7}, "HSE06": {"valence_band_top_eV": -0.45, "conduction_band_bottom_eV": 2.92}}, "host_static_permittivity_in_r²SCAN_principal_values": [8.5, 8.5, 8.5], "r²SCAN": {"moments_and_shares": "within VASP's atomic spheres", "nearest_atoms_of_the_replaced_atom_Å": {"S": [2.33, 2.33, 2.34, 2.34]}, "by_charge": {"+3": {"no_atom_moved_in_this_functional": true, "nearest_atoms_Å": {"S": [2.23, 2.23, 2.24, 2.24]}, "guest_off_its_site_Å": 0.05, "largest_move_of_a_host_atom_Å": 0.16, "the_cell's_moment_μB": 2, "moment_on_the_guest_μB": 1.31, "highest_filled_orbital": {"eV": -0.21, "percent_on_the_guest": 11}, "lowest_empty_orbital": {"eV": 0.73, "percent_on_the_guest": 67}}, "+2": {"nearest_atoms_Å": {"S": [2.27, 2.27, 2.28, 2.28]}, "guest_off_its_site_Å": 0.03, "largest_move_of_a_host_atom_Å": 0.11, "the_cell's_moment_μB": 1, "moment_on_the_guest_μB": 0.71, "highest_filled_orbital": {"eV": 0.59, "percent_on_the_guest": 68}, "lowest_empty_orbital": {"eV": 0.94, "percent_on_the_guest": 70}}, "+1": {"nearest_atoms_Å": {"S": [2.3, 2.31, 2.31, 2.31]}, "guest_off_its_site_Å": 0.02, "largest_move_of_a_host_atom_Å": 0.06, "the_cell's_moment_μB": 0, "highest_filled_orbital": {"eV": 0.87, "percent_on_the_guest": 72}, "lowest_empty_orbital": {"eV": 2.12, "percent_on_the_guest": 70}}, "0": {"nearest_atoms_Å": {"S": [2.31, 2.31, 2.32, 2.33]}, "guest_off_its_site_Å": 0.12, "largest_move_of_a_host_atom_Å": 0.11, "the_cell's_moment_μB": 1, "moment_on_the_guest_μB": 0.62, "highest_filled_orbital": {"eV": 1.84, "percent_on_the_guest": 69}, "lowest_empty_orbital": {"eV": 2.66, "percent_on_the_guest": 69}}, "-1": {"is_settled": false, "nearest_atoms_Å": {"S": [2.33, 2.33, 2.37, 2.37]}, "guest_off_its_site_Å": 0.08, "largest_move_of_a_host_atom_Å": 0.08, "the_cell's_moment_μB": 2, "moment_on_the_guest_μB": 1.22, "highest_filled_orbital": {"eV": 2.58, "percent_on_the_guest": 72}, "lowest_empty_orbital": {"eV": 3.09, "percent_on_the_guest": 70}}}}, "HSE06": {"moments_and_shares": "Hirshfeld's and Voronoi's, in our DFT code", "nearest_atoms_of_the_replaced_atom_Å": {"S": [2.33, 2.33, 2.34, 2.34]}, "by_charge": {"+3": {"nearest_atoms_Å": {"S": [2.22, 2.22, 2.23, 2.23]}, "guest_off_its_site_Å": 0.05, "largest_move_of_a_host_atom_Å": 0.17, "the_cell's_moment_μB": 2, "moment_on_the_guest_μB": 1.23, "highest_filled_orbital": {"eV": -0.23, "percent_on_the_guest": 10}, "lowest_empty_orbital": {"eV": 1.47, "percent_on_the_guest": 50}}, "+2": {"nearest_atoms_Å": {"S": [2.26, 2.26, 2.26, 2.26]}, "guest_off_its_site_Å": 0.04, "largest_move_of_a_host_atom_Å": 0.1, "the_cell's_moment_μB": 1, "moment_on_the_guest_μB": 0.67, "highest_filled_orbital": {"eV": 0.5, "percent_on_the_guest": 48}, "lowest_empty_orbital": {"eV": 1.73, "percent_on_the_guest": 54}}, "+1": {"nearest_atoms_Å": {"S": [2.29, 2.29, 2.29, 2.29]}, "guest_off_its_site_Å": 0.02, "largest_move_of_a_host_atom_Å": 0.05, "the_cell's_moment_μB": 0, "highest_filled_orbital": {"eV": 0.83, "percent_on_the_guest": 53}, "lowest_empty_orbital": {"eV": 2.94, "percent_on_the_guest": 47}}, "0": {"nearest_atoms_Å": {"S": [2.42, 2.42, 2.43, 2.43]}, "guest_off_its_site_Å": 0.02, "largest_move_of_a_host_atom_Å": 0.1, "the_cell's_moment_μB": 5, "moment_on_the_guest_μB": 3.71, "highest_filled_orbital": {"eV": 1.38, "percent_on_the_guest": 46}, "lowest_empty_orbital": {"eV": 3.6, "percent_on_the_guest": 62}}, "-1": {"nearest_atoms_Å": {"S": [2.38, 2.38, 2.4, 2.41]}, "guest_off_its_site_Å": 0.09, "largest_move_of_a_host_atom_Å": 0.1, "the_cell's_moment_μB": 4, "moment_on_the_guest_μB": 2.81, "highest_filled_orbital": {"eV": 2.69, "percent_on_the_guest": 65}, "lowest_empty_orbital": {"eV": 4.19, "percent_on_the_guest": 55}}}}, "DD-RSH-CAM": {"moments_and_shares": "Hirshfeld's and Voronoi's, in our DFT code", "nearest_atoms_of_the_replaced_atom_Å": {"S": [2.33, 2.33, 2.34, 2.34]}, "by_charge": {"+3": {"nearest_atoms_Å": {"S": [2.21, 2.22, 2.23, 2.23]}, "guest_off_its_site_Å": 0.04, "largest_move_of_a_host_atom_Å": 0.16, "the_cell's_moment_μB": 2, "moment_on_the_guest_μB": 1.31, "highest_filled_orbital": {"eV": -0.26, "percent_on_the_guest": 3}, "lowest_empty_orbital": {"eV": 2.17, "percent_on_the_guest": 50}}, "+2": {"nearest_atoms_Å": {"S": [2.25, 2.25, 2.26, 2.26]}, "guest_off_its_site_Å": 0.04, "largest_move_of_a_host_atom_Å": 0.11, "the_cell's_moment_μB": 1, "moment_on_the_guest_μB": 0.71, "highest_filled_orbital": {"eV": 0.47, "percent_on_the_guest": 46}, "lowest_empty_orbital": {"eV": 2.46, "percent_on_the_guest": 54}}, "+1": {"nearest_atoms_Å": {"S": [2.28, 2.28, 2.29, 2.29]}, "guest_off_its_site_Å": 0.02, "largest_move_of_a_host_atom_Å": 0.06, "the_cell's_moment_μB": 0, "highest_filled_orbital": {"eV": 0.79, "percent_on_the_guest": 51}, "lowest_empty_orbital": {"eV": 3.67, "percent_on_the_guest": 46}}, "0": {"nearest_atoms_Å": {"S": [2.42, 2.42, 2.43, 2.43]}, "guest_off_its_site_Å": 0.03, "largest_move_of_a_host_atom_Å": 0.11, "the_cell's_moment_μB": 5, "moment_on_the_guest_μB": 3.8, "highest_filled_orbital": {"eV": 1.35, "percent_on_the_guest": 44}, "lowest_empty_orbital": {"eV": 4.52, "percent_on_the_guest": 58}}, "-1": {"nearest_atoms_Å": {"S": [2.37, 2.37, 2.4, 2.4]}, "guest_off_its_site_Å": 0.1, "largest_move_of_a_host_atom_Å": 0.1, "the_cell's_moment_μB": 4, "moment_on_the_guest_μB": 2.88, "highest_filled_orbital": {"eV": 2.96, "percent_on_the_guest": 64}, "lowest_empty_orbital": {"eV": 5.07, "percent_on_the_guest": 28}}}}}, "structure": {"host": {"relaxed_in": "r²SCAN", "relaxed_by": "our DFT code", "cell": {"a": 5.39}, "sites": [["Zn", "4a", 0, 0, 0], ["S", "4c", 0.25, 0.25, 0.25]], "starting_structure": "a measured one from the Crystallography Open Database"}, "defect_in_r²SCAN": {"supercell_vectors_Å": [[-8.085, 0.0, 8.085], [0.0, 8.085, 8.085], [-8.085, 8.085, 0.0]], "the_16_nearest_atoms_from_the_guest_by_charge_Å": {"+3": [["S", -1.27, 1.32, -1.27], ["S", 1.27, 1.33, 1.26], ["S", 1.31, -1.26, -1.32], ["S", -1.32, -1.26, 1.3], ["Zn", 2.77, -2.72, 0.09], ["Zn", 0.08, -2.72, 2.77], ["Zn", -2.78, -2.72, -0.1], ["Zn", -0.1, -2.72, -2.78], ["Zn", 2.77, -0.05, 2.77], ["Zn", -2.78, 0.14, 2.76], ["Zn", 2.77, 0.14, -2.78], ["Zn", -2.79, -0.05, -2.79], ["Zn", 2.77, 2.83, -0.11], ["Zn", -0.11, 2.83, 2.77], ["Zn", 0.1, 2.83, -2.78], ["Zn", -2.79, 2.83, 0.1]], "+2": [["S", -1.3, 1.35, -1.28], ["S", 1.31, 1.35, 1.28], ["S", -1.34, -1.31, 1.3], ["S", 1.34, -1.31, -1.29], ["Zn", -0.06, -2.72, -2.75], ["Zn", 0.05, -2.72, 2.75], ["Zn", -2.76, -2.72, -0.06], ["Zn", 2.76, -2.73, 0.06], ["Zn", 2.74, -0.03, 2.75], ["Zn", 2.74, 0.09, -2.75], ["Zn", -2.75, -0.03, -2.75], ["Zn", -2.75, 0.09, 2.75], ["Zn", 2.74, 2.77, -0.07], ["Zn", -2.74, 2.77, 0.07], ["Zn", -0.07, 2.78, 2.75], ["Zn", 0.07, 2.78, -2.76]], "+1": [["S", -1.33, -1.33, 1.33], ["S", 1.33, -1.33, -1.33], ["S", -1.33, 1.34, -1.33], ["S", 1.33, 1.34, 1.33], ["Zn", -2.72, -2.7, -0.04], ["Zn", -2.71, 0.05, 2.71], ["Zn", 2.73, -2.7, 0.03], ["Zn", -0.03, -2.7, -2.73], ["Zn", 0.04, -2.71, 2.73], ["Zn", 2.72, 0.05, -2.72], ["Zn", -0.03, 2.74, 2.71], ["Zn", 2.73, -0.01, 2.73], ["Zn", -2.73, -0.01, -2.73], ["Zn", -2.72, 2.74, 0.03], ["Zn", 0.04, 2.74, -2.72], ["Zn", 2.72, 2.74, -0.04]], "0": [["S", 1.31, -1.41, -1.28], ["S", -1.27, -1.41, 1.31], ["S", 1.41, 1.18, 1.41], ["S", -1.4, 1.22, -1.41], ["Zn", -2.71, 2.59, 0.0], ["Zn", 0.0, 2.59, -2.71], ["Zn", 2.73, 2.58, 0.03], ["Zn", 0.03, 2.58, 2.73], ["Zn", -2.67, -0.12, 2.7], ["Zn", 2.7, -0.12, -2.67], ["Zn", -2.66, -2.79, 0.02], ["Zn", 0.02, -2.79, -2.67], ["Zn", -2.73, -0.16, -2.73], ["Zn", 2.7, -2.79, 0.01], ["Zn", 0.02, -2.79, 2.7], ["Zn", 2.75, -0.15, 2.75]], "-1, not settled": [["S", 1.28, -1.45, -1.29], ["S", -1.28, -1.45, 1.3], ["S", 1.39, 1.31, 1.4], ["S", -1.39, 1.32, -1.4], ["Zn", 2.65, -0.14, -2.66], ["Zn", -2.65, -0.14, 2.65], ["Zn", 2.7, 2.63, 0.03], ["Zn", -2.7, 2.63, -0.03], ["Zn", 0.02, 2.64, 2.7], ["Zn", -0.02, 2.63, -2.71], ["Zn", 2.69, -0.07, 2.69], ["Zn", -2.69, -0.06, -2.69], ["Zn", 2.66, -2.77, -0.01], ["Zn", -2.66, -2.77, 0.01], ["Zn", 0.0, -2.77, -2.67], ["Zn", 0.0, -2.77, 2.67]]}}}, "notes": {"on all the methods": ["Charges from +5 to −3 were calculated, in a supercell of 54 atoms whose images lie 11.4 Å apart. There, at one mean-value k-point, away from Γ, VASP relaxed 81 defect structures with PBEsol, and then, with r²SCAN, the best at each charge that the defect held. A relaxation stops, often at its first step in the second functional, once it is predicted to gain under 4 meV more in the first or 8 meV in the second (16 after its first step), and that gain is counted. One that runs out of steps may have up to 50 meV left. The size correction (after Kumagai and Oba) uses a static permittivity of 8.5. Of the structures in PBEsol, 32 began from random distortions, at charges of +3, +2, +1, 0, −1 and −2. Where PBEsol left other forms near the best there, the lowest few were relaxed in r²SCAN too. Last, six in PBEsol began from the best structure of a nearby charge. That stage found no clearly lower state that is counted.", "Only the nearest neighbours are listed, so longer bonds may be left out.", "Every value leaves out spin–orbit coupling, which in r²SCAN narrows the host's gap by 0.02 eV (1%). It is strong in the 5d shell of Re, so any level or spin that involves that shell is less sure.", "The host was relaxed with its symmetry kept. On a coarser k-mesh that both codes took, VASP's gap with the supercell's PAW files differs from our DFT code's in HSE06 by −0.023 eV (−0.7%), and in DD-RSH-CAM by −0.018 eV (−0.4%).", "DD-RSH-CAM's share of exact exchange comes from the electronic permittivity in r²SCAN, and wasn't made self-consistent. Fitted to the screening in the random-phase approximation on r²SCAN's bands, its inverse range is 1.30 Å⁻¹.", "The search can still miss a lower structure. In 91 settled defects of a random sample, twelve further random starting structures at each charge that they held lowered the least energy at some Fermi level by over 0.1 eV in 11, in r²SCAN's first supercell. The median of those falls was 0.4 eV (17% of the gap), and the largest 1.9 eV. Counting unstable charges too, 27 of 424 states fell by over 0.1 eV. This record's values include no such further random structures.", "To scale any error here, 0.1 eV is 3% of this crystal's gap in HSE06. The tests and other runs of ours that the methods' notes cite mostly used earlier builds of the programs."], "on r²SCAN": ["At a charge of 0, HSE06's search found another spin lower, by up to 0.37 eV. That may not have been run or counted in r²SCAN, so its energy there may be too high, and a level wrong or missing.", "Aligned by the mean electrostatic potential, HSE06's valence-band top lies 0.45 eV below r²SCAN's, and its conduction-band bottom 0.22 eV above r²SCAN's, whose gap is 2.70 eV with the supercell's settings. Unless it is said below, a deep level stays put while those edges move, so its depth changes by that edge's shift.", "With r²SCAN, VASP also relaxed the states that are stable or nearly so in a larger supercell, of 128 atoms whose images lie 15.2 Å apart, and corrected them likewise. That changed their energies by −0.01 eV at +3, +0.05 eV at +2, +0.03 eV at +1, +0.11 eV at 0, +0.08 eV at −1 and +0.08 eV at −2. The results include those changes, while the structures and the relaxation that follows a capture are the first cell's. Any other charge takes the change of the nearest one that was repeated. Counting from the valence-band top, the first cell alone gave (+3/+2) at 0.21 eV; (+2/+1) at 0.81 eV; (+1/0) at 2.25 eV; (0/−1) at 3.26 eV.", "At a charge of +3, with two unpaired electrons and 77% of the atoms' spin on one Re, it has 4 S at 2.24 Å, where Zn had 4 S at 2.33 Å. At a charge of +2, with one unpaired electron and 79% of the atoms' spin on one Re, it has 4 S at 2.28 Å, where Zn had 4 S at 2.33 Å. At a charge of +1, it has 4 S at 2.31 Å, where Zn had 4 S at 2.33 Å. At a charge of 0, with one unpaired electron and 83% of the atoms' spin on one Re, it has 4 S at 2.32 Å, where Zn had 4 S at 2.33 Å. At a charge of −1, with two unpaired electrons and 86% of the atoms' spin on one Re, it has 4 S at 2.33 to 2.37 Å, where Zn had 4 S at 2.33 Å.", "At a charge of 0 the defect can capture a hole from the valence-band top, which frees 2.32 eV. The atoms then move, by 2.8 amu^½ Å in mass-weighted distance, and give 0.36 eV to phonons, so the emission peaks at 1.96 eV. Of that relaxation, 0.13 eV is the correction for the cell's size, mostly for the ions' polarisation beyond it. The motion and its forces are only those within the cell. By the forces that set off that motion, the phonons' mean energy is 31 meV, and so the Huang–Rhys factor is 12. That makes the band 0.25 eV wide at half its height in the cold, and 0.34 eV at 300 K. The two states' parabolas cross 2.7 eV up, which is the classical barrier to capture without light. Any error in HSE06's gap passes into these energies. Stiff modes rule the phonons' mean energy, so the Huang–Rhys factor is a lower bound. This isn't the light of a transition within Re's own d or f shells, which wasn't calculated. In our tests of an earlier version of this method in GaN, emission peaks were 0.15 to 0.9 eV too low, or 4 to 26% of its gap.", "Where Re has a partly filled d or f shell, its levels are less sure, since r²SCAN misplaces such a shell. The spin isn't settled, since in the first supercell, with no unpaired electrons the charge of −1 lies only about 0.02 eV higher than with two. That near the valence-band top, and at so high a charge, (+3/+2) may not lie in the gap at all, given the error of the correction for the cell's size.", "With the Fermi level at the valence-band top, the formation energy is 3.46 eV at a charge of +5 and 15.97 eV at −3. By these runs those charges are never stable, and in a larger cell the defect may not keep them.", "At a charge of +4 and −2, where it isn't stable, the last carriers may be the band's own, which only so small a cell holds near the defect. The size correction reaches 3.4 eV in the first supercell, so the energy at a charge of +4 and +3 is less sure. The level (+3/+2) lies inside r²SCAN's own valence band, and would leave the gap if it moved with that edge to HSE06's. The level (0/−1) lies inside r²SCAN's own conduction band, and would leave the gap if it moved with that edge to HSE06's. HSE06 often makes so wide a gap too narrow, by a few tenths of an eV or, in the widest, by over 2 eV, so levels may lie further from one edge or both than is given, and one just inside the true gap may be missed. The edges' error also passes into the formation energies of charged states, and of those with a shallow or localised carrier.", "The formation energies count from the elements at 0 K, and not from a real growth, since a compound that limits that is held out so that predictions can be checked on it. So they don't tell how readily the defect forms, and may be below zero."], "on HSE06": ["Our DFT code then relaxed the perfect cell and 14 of the defect's structures in HSE06, on the same lattice. The perfect cell's atoms hardly moved. The valence-band top is the perfect cell's highest level, moved by HSE06's step from its k-point to the true top, and the gap of 3.4 eV is HSE06's by our DFT code.", "At each structure's end our DFT code searched for a lower electronic state, with the net spin free. The atoms were held in that search, so it can miss a state that is lower only once they have moved. At a charge of 0 the state that counts is that search's, with five unpaired electrons, and lies 0.37 eV below the state with three unpaired electrons from which the search began, which is part of its gain on relaxing.", "At a charge of −1 the defect was also relaxed from the structure and spin that it has in DD-RSH-CAM, which gave the state that counts, whose gain on relaxing is from there.", "With r²SCAN, VASP also relaxed the states that are stable or nearly so in a larger supercell, of 128 atoms whose images lie 15.2 Å apart, and corrected them likewise. That changed their energies by −0.01 eV at +3, +0.05 eV at +2, +0.03 eV at +1, +0.11 eV at 0, +0.08 eV at −1 and +0.08 eV at −2. HSE06 wasn't run in that cell, and its energies at those charges are given the same changes. Any other charge takes the change of the nearest one that was repeated.", "As the Fermi level rises through the gap, the defect's charge goes from +3 to +2, then +1, then 0, then −1. (+3/+2) lies 0.14 eV above the valence-band top and 3.23 eV below the conduction-band bottom. (+2/+1) lies 0.70 eV above the valence-band top and 2.68 eV below the conduction-band bottom. (+1/0) lies 2.24 eV above the valence-band top and 1.13 eV below the conduction-band bottom. (0/−1) lies 3.32 eV above the valence-band top and 0.06 eV below the conduction-band bottom.", "Counting from the valence-band top, the study from r²SCAN's energies, in the same gap, has (+3/+2) at 0.26 eV; (+2/+1) at 0.79 eV; (+1/0) at 2.32 eV; (0/−1) at 3.24 eV.", "At a charge of +3, with two unpaired electrons and 62% of the atoms' spin on one Re, it has 4 S at 2.23 Å, where Zn had 4 S at 2.33 Å. At a charge of +2, with one unpaired electron and 67% of the atoms' spin on one Re, it has 4 S at 2.26 Å, where Zn had 4 S at 2.33 Å. At a charge of +1, it has 4 S at 2.29 Å, where Zn had 4 S at 2.33 Å. At a charge of 0, with five unpaired electrons and 74% of the atoms' spin on one Re, it has 4 S at 2.43 Å, where Zn had 4 S at 2.33 Å. At a charge of −1, with four unpaired electrons and 70% of the atoms' spin on one Re, it has 4 S at 2.38 to 2.41 Å, where Zn had 4 S at 2.33 Å.", "The defect's own relaxation in HSE06 gained 0.03 eV at +5, 0.04 eV at +4, 0.01 eV at +3, 0.02 eV at +2, 0.02 eV at +1, 0.37 eV at 0, 0.01 eV at −1, 0.02 eV at −2 and 0.34 eV at −3.", "At a charge of +2 the defect can capture an electron from the conduction-band bottom, which frees 2.68 eV. The atoms then move, by 1.6 amu^½ Å in mass-weighted distance, and give 0.30 eV to phonons, so the emission peaks at 2.38 eV. Of that relaxation, 0.11 eV is the correction for the cell's size, mostly for the ions' polarisation beyond it. The motion and its forces are only those within the cell. By the forces that set off that motion, the phonons' mean energy is 32 meV, and so the Huang–Rhys factor is 9.3. That makes the band 0.23 eV wide at half its height in the cold, and 0.31 eV at 300 K. The two states' parabolas cross 4.8 eV up, which is the classical barrier to capture without light. Any error in HSE06's gap passes into these energies. Stiff modes rule the phonons' mean energy, so the Huang–Rhys factor is a lower bound. This isn't the light of a transition within Re's own d or f shells, which wasn't calculated. This hybrid's light, as it's calculated here, wasn't checked against measurement.", "Where Re has a partly filled d or f shell, its levels are less sure, since its starting structures and spins come from semilocal functionals, and a hybrid too can misplace such a shell. That near the valence-band top, and at so high a charge, (+3/+2) may not lie in the gap at all, given the error of the correction for the cell's size.", "The level (0/−1) lies so near the conduction-band bottom that the charge −1 may not be stable. HSE06 often makes so wide a gap too narrow, by a few tenths of an eV or, in the widest, by over 2 eV, so levels may lie further from one edge or both than is given, and one just inside the true gap may be missed."], "on DD-RSH-CAM": ["Our DFT code then relaxed the perfect cell and 15 of the defect's structures in DD-RSH-CAM, on the same lattice. The perfect cell's atoms hardly moved. The valence-band top is the perfect cell's highest level, moved by DD-RSH-CAM's step from its k-point to the true top, and the gap of 4.1 eV is DD-RSH-CAM's by our DFT code. DD-RSH-CAM's share of exact exchange falls from 100% at short range to 18% at long range, which is the inverse of the crystal's electronic permittivity, and is half way between at 0.4 Å.", "At each structure's end our DFT code searched for a lower electronic state, with the net spin free. The atoms were held in that search, so it can miss a state that is lower only once they have moved. At a charge of 0 the state that counts is that search's, with five unpaired electrons, and lies 0.60 eV below the state with three unpaired electrons from which the search began, which is part of its gain on relaxing. At a charge of −1 the state that counts is that search's, with four unpaired electrons, and lies 0.19 eV below the state with two unpaired electrons from which the search began, which is part of its gain on relaxing.", "At a charge of −1 the defect was also relaxed from the structure and spin that it has in HSE06, which gave no clearly lower state that it holds tightly.", "With r²SCAN, VASP also relaxed the states that are stable or nearly so in a larger supercell, of 128 atoms whose images lie 15.2 Å apart, and corrected them likewise. That changed their energies by −0.01 eV at +3, +0.05 eV at +2, +0.03 eV at +1, +0.11 eV at 0, +0.08 eV at −1 and +0.08 eV at −2. DD-RSH-CAM wasn't run in that cell, and its energies at those charges are given the same changes. Any other charge takes the change of the nearest one that was repeated.", "As the Fermi level rises through the gap, the defect's charge goes from +3 to +2, then +1, then 0, then −1. (+3/+2) lies 0.46 eV above the valence-band top and 3.63 eV below the conduction-band bottom. (+2/+1) lies 1.04 eV above the valence-band top and 3.05 eV below the conduction-band bottom. (+1/0) lies 2.35 eV above the valence-band top and 1.74 eV below the conduction-band bottom. (0/−1) lies 3.96 eV above the valence-band top and 0.14 eV below the conduction-band bottom.", "Counting from the valence-band top, the study from r²SCAN's energies, in HSE06's gap of 3.4 eV, has (+3/+2) at 0.26 eV; (+2/+1) at 0.79 eV; (+1/0) at 2.32 eV; (0/−1) at 3.24 eV. That puts (+3/+2) 3.11 eV, (+2/+1) 2.59 eV, (+1/0) 1.05 eV and (0/−1) 0.14 eV below HSE06's conduction-band bottom.", "At a charge of +3, with two unpaired electrons and 65% of the atoms' spin on one Re, it has 4 S at 2.22 Å, where Zn had 4 S at 2.33 Å. At a charge of +2, with one unpaired electron and 70% of the atoms' spin on one Re, it has 4 S at 2.25 Å, where Zn had 4 S at 2.33 Å. At a charge of +1, it has 4 S at 2.29 Å, where Zn had 4 S at 2.33 Å. At a charge of 0, with five unpaired electrons and 76% of the atoms' spin on one Re, it has 4 S at 2.43 Å, where Zn had 4 S at 2.33 Å. At a charge of −1, with four unpaired electrons and 72% of the atoms' spin on one Re, it has 4 S at 2.37 to 2.40 Å, where Zn had 4 S at 2.33 Å.", "The defect's own relaxation in DD-RSH-CAM gained 0.06 eV at +5, 0.06 eV at +4, 0.02 eV at +3, 0.03 eV at +2, 0.03 eV at +1, 0.60 eV at 0, 0.21 eV at −1, 0.04 eV at −2 and 0.33 eV at −3.", "At a charge of +2 the defect can capture an electron from the conduction-band bottom, which frees 3.05 eV. The atoms then move, by 1.6 amu^½ Å in mass-weighted distance, and give 0.31 eV to phonons, so the emission peaks at 2.74 eV. Of that relaxation, 0.12 eV is the correction for the cell's size, mostly for the ions' polarisation beyond it. The motion and its forces are only those within the cell. By the forces that set off that motion, the phonons' mean energy is 34 meV, and so the Huang–Rhys factor is 9.3. That makes the band 0.24 eV wide at half its height in the cold, and 0.32 eV at 300 K. The two states' parabolas cross 6.0 eV up, which is the classical barrier to capture without light. Any error in DD-RSH-CAM's gap passes into these energies. Stiff modes rule the phonons' mean energy, so the Huang–Rhys factor is a lower bound. This isn't the light of a transition within Re's own d or f shells, which wasn't calculated. This hybrid's light, as it's calculated here, wasn't checked against measurement.", "Where Re has a partly filled d or f shell, its levels are less sure, since its starting structures and spins come from semilocal functionals, and a hybrid too can misplace such a shell."]}, "run_times": ["HSE06 single point, with a search for lower states, in our DFT code, 2 runs (54 atoms): 74 to 101 s each on 8 vCPUs (AMD EPYC).", "HSE06 relaxation, with a search for lower states, in our DFT code, 15 runs (54 atoms): 49 to 3,041 s each on 8 vCPUs (AMD EPYC, Intel Xeon).", "HSE06 band edges of the host in our DFT code (2 atoms): 5 s on 16 vCPUs (AMD EPYC).", "DD-RSH-CAM single point, with a search for lower states, in our DFT code, 2 runs (54 atoms): 145 to 234 s each on 8 vCPUs (AMD EPYC, Intel Xeon).", "DD-RSH-CAM relaxation, with a search for lower states, in our DFT code, 16 runs (54 atoms): 76 to 5,218 s each on 8 vCPUs (AMD EPYC, Intel Xeon).", "DD-RSH-CAM band edges of the host in our DFT code (2 atoms): 6 s on 16 vCPUs (AMD EPYC).", "HSE06 single point of a reference in our DFT code, 2 runs (2 atoms): 20 to 24 s each on 8 vCPUs (AMD EPYC).", "r²SCAN single point, with a search for lower states, in our DFT code, 6 runs (54 atoms): 31 to 252 s each on 8 vCPUs (AMD EPYC, Intel Xeon).", "r²SCAN single point of a reference in our DFT code, 2 runs (2 atoms): 13 to 15 s each on 8 vCPUs (Intel Xeon).", "G₀W₀ of the host in our DFT code (2 atoms): 8 s on 16 vCPUs (AMD EPYC).", "G₀W₀ of a doped supercell in our DFT code (54 atoms): 50 s on 16 vCPUs (AMD EPYC)."]}